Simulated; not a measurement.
{"formula": "PbAlAtO6", "space_group": "P312", "property": "refractive index and optical absorption", "method": {"name": "r²SCAN by independent particles, moved to HSE06's gap, without excitons, local fields, phonons or spin–orbit coupling", "program": "dft", "known_error": "In our tests on 54 crystals with direct gaps over 1.2 eV, it missed the refractive index measured below the gap by 3% on average, while Abbe numbers were about a quarter too high, and absorption near the edge was often only half the measured."}, "notes": ["If p, d or f levels of Pb and At form a band edge, spin–orbit coupling mixes them, which can shrink the spread between polarisations.", "The onsets share the error of HSE06's gap. In our tests on 150 semiconductors to which it gave 1 to 4 eV, HSE06 missed the measured gap by 0.3 eV on average, and was up to about 1 eV too narrow in ionic ones.", "In our tests on five halides of Tl or Pb, HSE06's gap with the coupling was 0.4 to 1.0 eV narrower than the measured one.", "The remaining notes are on the crystal's structure and ground state.", "Nearly all the compounds of At from which the hull is built are copies of like elements' compounds, so a missing competing phase is likelier than usual.", "Spin–orbit coupling, left out unless a result names it, is strong in At. In our r²SCAN tests it raised four astatides' formation energies by 0.2 eV per At atom, lowered KAtF₄'s by as much, and narrowed the astatides' gaps by up to 0.9 eV."], "structure": {"cell": {"a": 5.199, "c": 5.437}, "sites": [["Pb", "1a", 0, 0, 0], ["Al", "1d", "1/3", "2/3", 0.5], ["At", "1f", "2/3", "1/3", 0.5], ["O", "6l", 0.0117, 0.3864, 0.7021]], "relaxed_in": "r²SCAN", "starting_structure": "a guess, made by putting other elements into another crystal's structure, with its cell estimated from like compounds, by learned potentials and a fit to DFT's volumes"}, "values": {"refractive_index_at_long_wavelengths": 2.27, "electronic_permittivity": 5.14, "refractive_index_at_589_nm": 2.61, "refractive_index_at_589_nm_by_polarisation": {"across c": 2.71, "along c": 2.43}, "birefringence_at_long_wavelengths": 0.018, "birefringence_at_589_nm": 0.282, "abbe_number": null, "onset_of_direct_absorption_at_1_per_μm_eV": 1.6, "onset_above_band_gap_eV": 0.29, "onset_of_direct_absorption_at_10_per_μm_eV": 2.16, "direct_absorption_at_589_nm_per_μm": 8.6, "efficiency_of_an_ideal_solar_cell_0.5_μm_thick_by_direct_absorption_percent": 23.4}, "ground_state": {"method": "r²SCAN", "program": "dft", "energy_above_hull_meV_per_atom": 132, "magnetic_order": "none"}, "notes_on_the_results": {"notes": ["Every transition is moved up by 0.77 eV, which makes the least direct gap 1.59 eV, as in HSE06. The band gap in HSE06 is 1.31 eV, and without phonons nothing is absorbed between the two.", "The transition across r²SCAN's least direct gap, at A, is allowed: its Kane energy 2|p|²/m is 1.04 eV, as a mean over polarisations (0.00 across c and 3.1 along c).", "Some polarisation reaches 1 per μm at 1.59 eV, and at 1.92 eV all of them do, a spread of 0.33 eV. By axis, it is first reached at 1.92 eV across c and 1.59 eV along c.", "Up to 9 eV, the mean ε₂, smoothed by 0.1 eV, has peaks of 3.2 at 2.3 eV, 3.7 at 3.5 eV, 3.9 at 6.4 eV and 8.2 at 8.2 eV.", "Light of 589 nm lies above the direct gap, so the index there is the real part of a complex one, which we haven't tested and which can change fast with the wavelength. The mean index doesn't rise from 656 nm to 486, where it is 2.57 and 2.17, so it has no Abbe number.", "Sunlight (AM1.5G) offers 35.6 mA/cm² above the band gap of 1.31 eV, of which a film 500 nm thick on a mirror, with no reflection at its front, absorbs 25.2 by direct transitions. With only the radiative loss of a perfect absorber with that gap, a film's efficiency would be 23.4%.", "The remaining notes are on the crystal's structure and ground state.", "At its size, the gap in r²SCAN is typically 20 to 40% too narrow, by our tests, and can be under half the real one."]}, "run_times": {"this_property": ["HSE06 single point with band energies (9 atoms, 135 k-points, bands at 5 k-points): 53 s on 16 vCPUs (Intel Xeon).", "r²SCAN single point with independent-particle optics, 2 runs (9 atoms, 7×7×7 k-mesh): 23 s (1 k-point for the optics, 13 empty bands) and 5.3 min (28 empty bands, k·p interpolation between the k-points) on 4 vCPUs (Intel Xeon).", "Together these used 37 vCPU-minutes."]}}